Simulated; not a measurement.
{"formula": "NaNi(SO4)F", "space_group": "C2/c", "property": "dielectric response", "method": {"name": "r²SCAN+U (U = 2.4 eV on Ni) finite displacements for the vibrations and the Born charges, by forces and Berry phases, and HSE06 perturbation theory for the electronic permittivity, at 0 K, in its magnetic order", "program": "dft", "known_error": "In our tests of this method on magnetic insulators in which HSE06 gave a value, most of them with a U, the electronic permittivity was typically 5% from the measured one (12 crystals, whose mean errors reached 10%), and the static one typically 7% (15, many measured at room temperature, whose mean errors reached 21%)."}, "notes": ["Perturbation theory here doesn't take r²SCAN with spin, so the electronic permittivity is HSE06's, on the same structure.", "The indices and the reflectance, at normal incidence, hold well below the gap and above the vibrations, and the polarisability is by Clausius and Mossotti's relation. A single permittivity is a mean over directions, and the single index and the reflectance follow from the mean electronic permittivity. The principal indices are listed lowest first, and the birefringence is their spread.", "Tensors have x along a and y in the plane of a and b, and a Born tensor is that of the atom at its site's listed position, with a row for each direction of the field. An element's sites are numbered in the structure's order.", "The listed frequencies are harmonic, at Γ and transverse, with each degenerate set given once. Stability away from Γ wasn't calculated.", "The remaining notes are on the crystal's structure and ground state.", "In our tests on oxides of divalent Mn or Ni, the gap in r²SCAN with a U was mostly too narrow, by up to 1.8 eV.", "r²SCAN+U can choose the wrong magnetic order, or give one to a crystal that really has none."], "caution": "Some of these results are doubtful; see the notes after them.", "structure": {"cell": {"a": 6.593, "b": 8.536, "c": 7.094, "beta": 114.74}, "sites": [["Na", "4e", 0, 0.3365, 0.25], ["Ni", "4a", 0, 0, 0], ["S", "4e", 0, 0.6824, 0.25], ["O", "8f", 0.1068, 0.2186, 0.6447], ["O", "8f", 0.1682, 0.4206, 0.906], ["F", "4e", 0, 0.0864, 0.25]], "relaxed_in": "r²SCAN+U (U = 2.4 eV on Ni)", "starting_structure": "a calculated one from the Materials Cloud three-dimensional crystals database, as copied in the data set Massive Atomic Diversity"}, "values": {"static_permittivity": null, "electronic_permittivity": 2.55, "ionic_permittivity": null, "refractive_index": 1.6, "principal_refractive_indices": [1.571, 1.604, 1.611], "birefringence": 0.04, "reflectance_below_the_gap": 0.053, "electronic_polarisability_Å3_per_formula_unit": 7.36, "static_permittivity_tensor": null, "electronic_permittivity_tensor": [[2.49, 0, 0.04], [0, 2.6, 0], [0.04, 0, 2.55]], "born_charges_e": [{"site": "Na", "mean": 1.14, "tensor": [[1.19, 0, -0.05], [0, 1.17, 0], [-0.09, 0, 1.06]]}, {"site": "Ni", "mean": 2.27, "tensor": [[2.09, 0.44, -0.12], [0.44, 2.34, -0.08], [0.17, 0, 2.37]]}, {"site": "S", "mean": 3.68, "tensor": [[3.45, 0, 0.65], [0, 3.82, 0], [-0.2, 0, 3.77]]}, {"site": "O1", "mean": -1.49, "tensor": [[-1.44, 0.48, 0.28], [0.56, -1.7, -0.54], [0.4, -0.53, -1.33]]}, {"site": "O2", "mean": -1.52, "tensor": [[-1.48, -0.56, -0.71], [-0.46, -1.53, -0.57], [-0.5, -0.55, -1.55]]}, {"site": "F", "mean": -1.07, "tensor": [[-0.9, 0, 0.39], [0, -0.87, 0], [0.32, 0, -1.45]]}], "infrared_active_frequencies_cm-1": [17, 125, 139, 173, 182, 205, 206, 218, 223, 233, 259, 282, 320, 431, 453, 506, 556, 590, 615, 631, 984, 1080, 1083, 1096], "permittivity_that_each_adds": null, "other_optical_frequencies_cm-1": [36, 101, 136, 138, 169, 205, 232, 244, 251, 262, 377, 434, 487, 513, 615, 619, 628, 988, 1080, 1080, 1148], "highest_polar_longitudinal_frequency_cm-1": 1198}, "ground_state": {"method": "r²SCAN+U", "program": "dft", "energy_above_hull_meV_per_atom": 0, "magnetic_order": "antiferromagnetic"}, "notes_on_the_results": {"notes": ["The static permittivity is too unsure to count as a result. A polar vibration, at 17 cm⁻¹, is too near zero to tell whether the crystal would distort, since for such a vibration a real frequency under 28 cm⁻¹ can't be told from an imaginary one. As calculated, the static permittivity would be 5.90 along b, and from 6.36 to 136 in the plane of a and c, with a mean of 49.3. The polar vibrations' mean frequency, weighted by what each adds and taken over inverse squares, is only roughly 18 cm⁻¹.", "The lowest optical vibration's kinetic energy is 86% Na, and the highest one's 55% O and 44% S.", "The structure's symmetry forbids piezoelectricity.", "For comparison, the crystal was relaxed again and calculated wholly in PBEsol, with a U of 6.2 eV on Ni. Its volume there is 0.9% larger. Its gap on the k-mesh is then 4.20 eV. That gives a mean electronic permittivity of 2.74 and no firm static one, with the lowest vibration at 4 cm⁻¹. That relaxation, and any run in PBEsol with phonons or Berry phases, count in this record's times, but not in its values."]}, "run_times": {"this_property": ["r²SCAN+U finite-difference Γ-point phonons with their ground state (32 atoms, 24 k-points, spin-polarised): 5.8 min on 16 vCPUs (AMD EPYC).", "r²SCAN+U single point with Berry-phase polarisation, 25 runs (32 atoms, 48 k-points, spin-polarised): 12 to 40 s each on 16 vCPUs (AMD EPYC), summing to 13 min.", "HSE06 single point (32 atoms, 8 k-points, spin-polarised): 25 s on 16 vCPUs (AMD EPYC).", "HSE06 DFPT permittivity and Born charges with their ground state (32 atoms, 8 k-points, further k-points of its own for the field's response, spin-polarised): 4.4 min on 32 vCPUs (AMD EPYC).", "PBEsol+U single point (32 atoms, 24 k-points, spin-polarised): 16 s on 4 vCPUs (AMD EPYC).", "PBEsol+U single point (32 atoms, 120 k-points, spin-polarised): 15 s on 16 vCPUs (AMD EPYC).", "PBEsol+U relaxation (32 atoms, 24 k-points, spin-polarised, 6 steps): 12 s on 16 vCPUs (AMD EPYC).", "PBEsol+U single point with band energies, 2 runs (32 atoms, 120 k-points, spin-polarised): 22 s (bands at 21 k-points) and 42 s (bands at 78 k-points) on 16 vCPUs (AMD EPYC).", "PBEsol+U DFPT Γ-point phonons, permittivity and Born charges with their ground state (32 atoms, 24 k-points, further k-points of its own for the field's response, spin-polarised): 2.6 min on 16 vCPUs (AMD EPYC).", "Together these used 8.6 vCPU-hours."]}}